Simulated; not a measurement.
{"formula": "LaGaGe", "space_group": "Cc", "property": "optical response and colour of a metal", "method": {"name": "r²SCAN", "program": "dft", "known_error": "In our tests on 21 metals, its reflectance near 633 nm missed the measured one by 4 percentage points in the median, but by 19 to 28 in copper, TiN and AuAl₂, and in an earlier test by 38 in VN."}, "notes": ["The spectrum is that of independent particles, without local fields or spin–orbit coupling. The free electrons' damping isn't calculated, but taken as 0.1 eV. The transitions between bands are smeared by 0.1 eV, and their lifetimes, which would smooth peaks and dips, are left out.", "A reflectance is a flat surface's at normal incidence, and the colour is that of its mirror reflection in daylight. They and ε are means over polarisations. The film is free-standing and has that mean ε, and the sunlight is AM1.5G. The sphere is far smaller than the wavelength, and a value for a range is a mean over photon energy. The dip is the lowest clear local minimum from 390 to 750 nm, and its place is only rough.", "r²SCAN misplaces the f levels of La, so the transitions from or to them are unreliable.", "The lowest plasmon is taken as the first energy at which ε₁ rises through zero with an ε₂ under 2, or under 5 if that zero is sharp. The strongest peak of energy loss can lie far higher. Over 8 eV ε₁ often grazes zero, so the plasmon can be many eV wide, and another zero could have counted. Its energy hasn't been tested against measurement."], "values": {"unscreened_plasma_energy_of_free_electrons_eV": 2.18, "least_unscreened_plasma_energy_over_polarisations_eV": 2.06, "polarisation_of_plasmon_and_onset": "none, as they are those of the mean ε", "lowest_plasmon_eV": 13.97, "interband_onset_eV": null, "reflectance_percent": {"450 nm": 46, "550 nm": 44, "633 nm": 49, "650 nm": 50}, "permittivity_at_633_nm": {"ε1": 1.6, "ε2": 16}, "dip_in_reflectance": {"wavelength_nm": 550, "reflectance_percent": 44}, "interband_ε2": {"0.5 eV": 63, "0.75 eV": 43, "1 eV": 34, "1.25 eV": 28, "1.5 eV": 24, "2 eV": 16, "3 eV": 16, "5 eV": 11}, "colour_CIELAB": {"L*": 73, "a*": 3, "b*": -1, "C*": 3}, "sunlight_absorbed_by_an_opaque_piece_percent": 47, "daylight_through_a_10_nm_film_percent": 29, "width_of_hyperbolic_range_eV": 0.0, "absorption_of_a_small_sphere_in_water_um2_per_um3": {"400 to 700 nm": 14, "700 to 1350 nm": 5.5}, "mean_interband_ε2_from_800_to_2500_nm": 36}, "structure": {"cell": {"a": 6.216, "b": 6.202, "c": 7.902, "beta": 112.73}, "sites": [["La", "4a", 0, 0.1209, 0], ["Ga", "4a", 0.1037, 0.3998, 0.6653], ["Ge", "4a", 0.3995, 0.1149, 0.831]], "relaxed_in": "r²SCAN", "starting_structure": "a calculated one from the Alexandria database"}, "ground_state": {"method": "r²SCAN", "program": "dft", "energy_above_hull_meV_per_atom": 8, "magnetic_order": "none"}, "notes_on_the_results": {"notes": ["The free electrons' plasma energy is 2.18 eV (2.3 at 44° from a, 2.2 along b and 2.1 at 22° from c). The mean ε₁ first rises through zero at 0.21 eV, but with an ε₂ of 141 that is too damped to count as a plasmon. The lowest zero that is sharp, or has little loss, is the plasmon at 13.97 eV.", "The mean ε₂ of the transitions between bands is already over 1 at 0.3 eV, the lowest energy that is looked at, so no onset is given. A clear window, in which it stays under 1 just above the plasmon, is looked for only where the plasmon lies under 5 eV.", "At 633 nm, by axis, ε is −0.49 + 16i along b, −0.28 + 15i at 12° from a and 5.5 + 18i at 35° from c. Depending on the polarisation, the reflectance runs from 48 to 50%, a contrast of 2 points.", "The absorption of a small sphere of it in water has no strong, clear peak between 0.5 and 5 eV, but rises to 49 μm² per μm³ by 5 eV. The sphere's plasmon needs ε₁ near −3.5 and a small ε₂.", "From 1.08 eV to 2.02 eV, ε₁ is negative for one polarisation and positive for another, and that is the widest of several such stretches. But to count as hyperbolic it has to be larger in size than ε₂ in both, and no such range is 0.05 eV wide. Within that stretch it comes nearest at 1.28 eV, where ε is −2.2 + 28i along a and 4.2 + 25i along b.", "The remaining notes are on the crystal's structure and ground state.", "The crystal lies 8 meV per atom above another structure of this formula, one from Alexandria in space group P3m1."]}, "run_times": {"this_property": ["r²SCAN single point with independent-particle optics (6 atoms, 432 k-points, 216-point k-mesh for the optics, 103 bands, k·p interpolation between the k-points): 3.3 min on 4 vCPUs (Intel Xeon)."]}}